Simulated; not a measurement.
{"formula": "ScMgRhPd", "space_group": "F-43m", "property": "optical response and colour of a metal", "method": {"name": "r²SCAN", "program": "dft", "known_error": "In our tests on 21 metals, its reflectance near 633 nm missed the measured one by 4 percentage points in the median, but by 19 to 28 in copper, TiN and AuAl₂, and in an earlier test by 38 in VN."}, "notes": ["The spectrum is that of independent particles, without local fields or spin–orbit coupling. The free electrons' damping isn't calculated, but taken as 0.1 eV. The transitions between bands are smeared by 0.1 eV, and their lifetimes, which would smooth peaks and dips, are left out.", "A reflectance is a flat surface's at normal incidence, and the colour is that of its mirror reflection in daylight. They and ε are means over polarisations. The film is free-standing and has that mean ε, and the sunlight is AM1.5G. The sphere is far smaller than the wavelength, and a value for a range is a mean over photon energy. The dip is the lowest clear local minimum from 390 to 750 nm, and its place is only rough.", "The lowest plasmon is taken as the first energy at which ε₁ rises through zero with an ε₂ under 2, or under 5 if that zero is sharp. The strongest peak of energy loss can lie far higher. Over 8 eV ε₁ often grazes zero, so the plasmon can be many eV wide, and another zero could have counted. Its energy hasn't been tested against measurement."], "structure": {"cell": {"a": 6.366}, "sites": [["Sc", "4a", 0, 0, 0], ["Mg", "4b", 0.5, 0.5, 0.5], ["Rh", "4c", 0.25, 0.25, 0.25], ["Pd", "4d", 0.75, 0.75, 0.75]], "relaxed_in": "r²SCAN", "starting_structure": "a calculated one from the Alexandria database"}, "values": {"unscreened_plasma_energy_of_free_electrons_eV": 4.35, "lowest_plasmon_eV": 11.59, "interband_onset_eV": null, "reflectance_percent": {"450 nm": 42, "550 nm": 54, "633 nm": 61, "650 nm": 63}, "permittivity_at_633_nm": {"ε1": -7.6, "ε2": 12}, "dip_in_reflectance": {"wavelength_nm": 410, "reflectance_percent": 34}, "interband_ε2": {"0.5 eV": 86, "0.75 eV": 36, "1 eV": 25, "1.25 eV": 32, "1.5 eV": 21, "2 eV": 11, "3 eV": 7.5, "5 eV": 11}, "plasmonic_quality_−ε1/ε2_at_633_nm": 0.63, "colour_CIELAB": {"L*": 78, "a*": 2, "b*": 12, "C*": 13}, "sunlight_absorbed_by_an_opaque_piece_percent": 37, "daylight_through_a_10_nm_film_percent": 38, "absorption_of_a_small_sphere_in_water_um2_per_um3": {"400 to 700 nm": 25, "700 to 1350 nm": 5.1}, "mean_interband_ε2_from_800_to_2500_nm": 35}, "ground_state": {"method": "r²SCAN", "program": "dft", "energy_above_hull_meV_per_atom": 52, "magnetic_order": "none"}, "notes_on_the_results": {"notes": ["The mean ε₁ first rises through zero at 2.88 eV, but with an ε₂ of 7.3 that is too damped to count as a plasmon. The lowest zero that is sharp, or has little loss, is the plasmon at 11.59 eV.", "Up to 8 eV, the mean ε₂ of the transitions between bands has a local peak of 12 at 4.8 eV. It is already over 1 at 0.3 eV, the lowest energy that is looked at, so no onset is given. A clear window, in which it stays under 1 just above the plasmon, is looked for only where the plasmon lies under 5 eV.", "Between 0.5 and 5 eV, a small sphere of it in water absorbs with its most prominent peak at 2.81 eV, where its cross-section for each volume is 35 μm² per μm³ and ε is −0.86 + 7.6i. By 5 eV that cross-section has risen further, to 50. The sphere's plasmon needs ε₁ near −3.5 and a small ε₂."]}, "run_times": {"this_property": ["r²SCAN single point with independent-particle optics (4 atoms, 1,024 k-points, 65 bands, k·p interpolation between the k-points): 17 s on 4 vCPUs (AMD EPYC)."]}}